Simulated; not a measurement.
{"formula": "V5Ga4", "space_group": "I4/mmm", "property": "optical response and colour of a metal", "method": {"name": "r²SCAN", "program": "dft", "known_error": "In our tests on 21 metals, its reflectance near 633 nm missed the measured one by 4 percentage points in the median, but by 19 to 28 in copper, TiN and AuAl₂, and in an earlier test by 38 in VN."}, "notes": ["The spectrum is that of independent particles, without local fields or spin–orbit coupling. The free electrons' damping isn't calculated, but taken as 0.1 eV. The transitions between bands are smeared by 0.1 eV, and their lifetimes, which would smooth peaks and dips, are left out.", "A reflectance is a flat surface's at normal incidence, and the colour is that of its mirror reflection in daylight. They and ε are means over polarisations. The film is free-standing and has that mean ε, and the sunlight is AM1.5G. The sphere is far smaller than the wavelength, and a value for a range is a mean over photon energy.", "These are the figures of the magnetic order that is given, and can change much with that order. The plasma energy and colour can be far off if the moments are false. Its magnetic order, with its orbitals, has less symmetry than the structure, and so adds to any difference between polarisations. Domains, or warmth, would average that part out.", "The lowest plasmon is taken as the first energy at which ε₁ rises through zero with an ε₂ under 2, or under 5 if that zero is sharp. The strongest peak of energy loss can lie far higher. Over 8 eV ε₁ often grazes zero, so the plasmon can be many eV wide, and another zero could have counted. Its energy hasn't been tested against measurement.", "The remaining notes are on the crystal's structure and ground state.", "r²SCAN can give a metal moments that are too large, or that the real one lacks, and can choose the wrong order."], "caution": "The crystal's structure or ground state is in some doubt; see the notes after the results.", "values": {"unscreened_plasma_energy_of_free_electrons_eV": 1.95, "polarisation_of_plasmon_and_onset": "across c", "lowest_plasmon_eV": 18.24, "interband_onset_eV": null, "reflectance_percent": {"450 nm": 53, "550 nm": 56, "633 nm": 55, "650 nm": 55}, "permittivity_at_633_nm": {"ε1": 13, "ε2": 28}, "interband_ε2": {"0.5 eV": 30, "0.75 eV": 27, "1 eV": 29, "1.25 eV": 29, "1.5 eV": 29, "2 eV": 28, "3 eV": 23, "5 eV": 10}, "colour_CIELAB": {"L*": 79, "a*": -1, "b*": 2, "C*": 2}, "sunlight_absorbed_by_an_opaque_piece_percent": 45, "daylight_through_a_10_nm_film_percent": 15, "width_of_hyperbolic_range_eV": null, "absorption_of_a_small_sphere_in_water_um2_per_um3": {"400 to 700 nm": 9.2, "700 to 1350 nm": 3.1}, "mean_interband_ε2_from_800_to_2500_nm": 28}, "structure": {"cell": {"a": 8.786, "c": 3.285}, "sites": [["V", "2a", 0, 0, 0], ["V", "8i", 0.3328, 0, 0], ["Ga", "8h", 0.3318, 0.3318, 0]], "relaxed_in": "r²SCAN", "starting_structure": "a calculated one from the Alexandria database"}, "ground_state": {"method": "r²SCAN", "program": "dft", "energy_above_hull_meV_per_atom": 74, "magnetic_order": "ferrimagnetic"}, "notes_on_the_results": {"notes": ["The free electrons' plasma energy is 1.95 eV (2.0 across c and 1.7 along c). The plasmon is given for light polarised across c, where the crystal conducts best. That polarisation's ε₁ first rises through zero at 0.27 eV, but with an ε₂ of 57 that is too damped to count as a plasmon. The lowest zero that is sharp, or has little loss, is the plasmon at 18.24 eV.", "For light polarised across c, the ε₂ of the transitions between bands is already over 1 at 0.3 eV, the lowest energy that is looked at, so no onset is given. A clear window, in which it stays under 1 just above the plasmon, is looked for only where the plasmon lies under 5 eV.", "At 633 nm, depending on the polarisation, the reflectance runs from 54 to 56%, a contrast of 2 points.", "The absorption of a small sphere of it in water has no strong, clear peak between 0.5 and 5 eV, but rises to 53 μm² per μm³ by 5 eV. The sphere's plasmon needs ε₁ near −3.5 and a small ε₂.", "From 2.97 eV to 4.05 eV, ε₁ is negative for one polarisation and positive for another, and that is the widest of several such stretches. But to count as hyperbolic it has to be larger in size than ε₂ in both, and no such range is 0.05 eV wide. Within that stretch it comes nearest at 3.75 eV, where ε is −1.9 + 16i across c and 2.3 + 15i along c.", "The order of its spins splits polarisations that the structure makes alike, so its contrast between polarisations and any hyperbolic range may owe something to that order, and aren't given as values.", "The remaining notes are on the crystal's structure and ground state.", "Another structure of this formula, one built by analogy with a form of Nb₅Ga₄, in space group P6_3/mcm, lies 31 meV per atom below the crystal.", "In its magnetic order, a distortion strains the crystal by up to 2.0% and shifts atoms by up to 0.07 Å, which is averaged out in the structure that is given."]}, "run_times": {"this_property": ["r²SCAN single point with independent-particle optics (9 atoms, 768 k-points, 384-point k-mesh for the optics, 125 bands, k·p interpolation between the k-points, spin-polarised): 37 s on 16 vCPUs (AMD EPYC)."]}}